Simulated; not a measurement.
{"formula": "HfZrO4", "space_group": "P2_1", "property": "a dopant's or impurity's charge states, levels and formation energy", "of": {"defect": "Gd on Hf's site"}, "series": ["Guests on Hf's site in HfZrO4 (P2_1)", "Gd on Hf's site in different crystals"], "results": {"r²SCAN": {"method": {"name": "r²SCAN supercell at one k-point, searched from several starting structures in PBEsol, corrected for its size, and set against HSE06's band edges, with the energies of the states that are stable or nearly so from a larger supercell of 192 atoms, with the 4f electrons of Gd held in the core, as many as Gd³⁺ has", "program": "VASP 6.6.1 for the supercells and the alignment of the band edges, and our DFT code for the host's permittivities, gap in HSE06 and competing phases, with our own scripts for the search, the relaxations and the size correction", "known_error": "As it's run here, 23 levels of single acceptors were 0.20 eV from measured ones on average, or 48% of their mean depth, and mostly too deep. It gave no value for 1 more, which may be the harder ones. The tests of the method as it's run here weren't blind: the calculation, and our rules for which values count, were refined after results on those cases had been seen, though nothing was fitted to them. With earlier builds and no larger supercell, a blind test missed our pass mark on 15 acceptors, whose depths were 0.20 eV from measured ones on average (75% of the mean depth), and mostly too large. Any level at which the 4f shell of Gd gains or loses an electron is missing, and so is any charge that needs one. Localised holes have come out as much as 0.8 eV too deep, which for Zn in Ga₂O₃ was 108% of the measured depth. Formation energies were checked only for 8 interstitial 3d metals in Si, and were 0.43 eV (16%) from measured ones on average, and mostly too low.", "formation_energies": "They are VASP's, all raised by 0.13 eV, which is our DFT code's difference from it on single points at a charge of −1, each with its own elements. That is because VASP's PAW files here are lighter."}, "values": {"host_band_gap_in_HSE06_eV": 5.71, "stable_charges": [1, 0, -1], "transition_levels": [{"charges": "+1/0", "rests_on": "the carrier's orbital in the distorted cell without it, which avoids self-interaction", "above_valence_band_eV": 0.6, "below_conduction_band_eV": 5.1}, {"charges": "0/-1", "rests_on": "the carrier's orbital in the distorted cell without it, which avoids self-interaction", "above_valence_band_eV": 0.78, "below_conduction_band_eV": 4.93, "kind": "hole localised at the defect"}], "formation_energy_with_fermi_level_at_valence_band_top_eV": {"+1": 1.41, "0": 2.02, "-1": 2.79}, "formation_energy_with_fermi_level_in_mid_gap_eV": -0.06, "growth_for_these_energies": {"favours_the_defect": "most", "chemical_potentials_from_elements_at_0_K_eV": {"Gd": -8.05, "Hf": -9.21}, "in_equilibrium_with": ["the phases into which the crystal would decompose, in its place", "O₂ gas at 1000 K and 1 bar", "solid HfO₂ from the Materials Project", "solid Gd₂Hf₄O₁₁ (structure from our own calculations)"]}, "unpaired_electrons_outside_4f_shells": {"+1": 0, "0": 1, "-1": 0}, "capture_of_a_carrier": {"charge_before": 0, "captures": "electron", "zero_phonon_line_eV": 4.93, "relaxation_energy_eV": 1.08, "mean_phonon_energy_meV": 54, "huang_rhys_factor": 20.2, "classical_barrier_to_nonradiative_capture_eV": 3.41, "emission_peak_if_radiative_eV": 3.85, "emission_width_at_300_K_eV": 0.64}, "further_charges_may_be_stable": true}, "bader_charges": {"method": "Bader's partition of r²SCAN's density in our DFT code, on VASP's structures and spins, in units of e. They are usually much smaller than formal charges.", "by_the_cell's_charge": {"+1": {"guest": 2.19, "atom_that_it_replaces": 2.74, "nearest_neighbours": [{"element": "O", "count": 6, "mean_charge": -1.36, "in_the_perfect_crystal": -1.36}]}, "−1": {"guest": 2.2, "atom_that_it_replaces": 2.74, "nearest_neighbours": [{"element": "O", "count": 7, "mean_charge": -1.36, "in_the_perfect_crystal": -1.36}]}}}, "second_code": {"method": "Our DFT code repeated the stable states in r²SCAN as single points on VASP's structures and spins, with its own PAW files and its own energies of the elements. It then searched each for a lower electronic state, with the spin free and the atoms held. The structures, the band edges, any change in a larger supercell and any hydrogen-like estimate are taken from the first calculation, so those aren't checked. For a localised carrier only the closed shell at its structure was repeated, since its energy is taken from that.", "levels_above_valence_band": {"(+1/0)": {"VASP_eV": 0.6, "dft_eV": 0.66, "difference_as_percent_of_the_gap": 1.1}, "(0/−1)": {"VASP_eV": 0.78, "dft_eV": 0.78, "difference_as_percent_of_the_gap": 0.0}}, "formation_energy_from_the_elements_in_mid_gap": {"VASP_eV": 0.97, "dft_eV": 1.1, "difference_as_percent": 13.5}, "search_by_charge": {"+1": "It found no state more than 0.05 eV lower.", "−1": "It found no state more than 0.05 eV lower."}}}, "HSE06": {"method": {"name": "HSE06 supercell at one k-point, with the atoms relaxed from where r²SCAN left them after a search in PBEsol, and corrected for its size, with r²SCAN's changes of energy in a larger supercell of 192 atoms, with the 4f electrons of Gd held in the core, as many as Gd³⁺ has", "program": "Our DFT code, after the semilocal runs in VASP 6.6.1, with our own scripts for the search, the relaxations and the size correction", "known_error": "As it's run here, 22 levels of single acceptors were 0.12 eV from measured ones on average, or 29% of their mean depth. It gave no value for 2 more, which may be the harder ones. The tests of the method as it's run here weren't blind: the calculation, and our rules for which values count, were refined after results on those cases had been seen, though nothing was fitted to them. Any level at which the 4f shell of Gd gains or loses an electron is missing, and so is any charge that needs one. It usually binds a localised hole less deeply than the study in r²SCAN does."}, "values": {"host_band_gap_eV": 5.74, "stable_charges": [1, -1], "transition_levels": [{"charges": "+1/-1", "above_valence_band_eV": 0.85, "below_conduction_band_eV": 4.89}], "further_charges_may_be_stable": true}}, "DD-RSH-CAM": {"method": {"name": "DD-RSH-CAM supercell at one k-point, with the atoms relaxed from where r²SCAN left them after a search in PBEsol, and corrected for its size, with r²SCAN's changes of energy in a larger supercell of 192 atoms, with the 4f electrons of Gd held in the core, as many as Gd³⁺ has", "program": "Our DFT code, after the semilocal runs in VASP 6.6.1, with our own scripts for the search, the relaxations and the size correction", "known_error": "As it's run here, 20 levels of single acceptors were 0.53 eV from measured ones on average, or 122% of their mean depth, and mostly too deep. We count that as a miss. It gave no value for 4 more, which may be the harder ones. The tests of the method as it's run here weren't blind: the calculation, and our rules for which values count, were refined after results on those cases had been seen, though nothing was fitted to them. Any level at which the 4f shell of Gd gains or loses an electron is missing, and so is any charge that needs one. Localised holes have come out over 1 eV too deep, which for Li in MgO is over 150% of the measured depth."}, "values": {"host_band_gap_eV": 6.72, "stable_charges": [1, -1], "transition_levels": [{"charges": "+1/-1", "above_valence_band_eV": 1.53, "below_conduction_band_eV": 5.19}], "further_charges_may_be_stable": true}}}, "formation_energy_from_the_elements_in_mid_gap": {"about": "The guest comes from its element at 0 K, and any atom that it replaces returns to its own, so no compound limits their chemical potentials. The Fermi level is in the middle of HSE06's gap, and each method has its own lowest charge there. The elements have r²SCAN's structures and magnetic orders in each method, but for weak moments and moves worth under 0.05 eV, and any change that r²SCAN found in a larger supercell is added in each. Unless it's noted otherwise, the r²SCAN and rev-vdW-DF2 values are VASP's, shifted by our DFT code's difference from it on single points in r²SCAN. The HSE06 value comes from the same code and supercells as its levels, with no dispersion forces. The rev-vdW-DF2 value comes from single points in VASP on r²SCAN's structures and spins, at each charge within 0.5 eV of the lowest in r²SCAN. HSE06's and rev-vdW-DF2's formation energies haven't been checked against measurements. HSE06's value rests on elemental Hf, and a hybrid is poorly suited to a metal with partly filled d bands. The 4f electrons of Gd are held in the core, in the metal too, which may move all these values alike by some tenths of an eV.", "r²SCAN": {"program": "VASP, shifted towards our DFT code", "charge": -1, "energy_eV": 1.1}, "HSE06": {"program": "our DFT code", "charge": -1, "energy_eV": 1.11, "by_charge_with_fermi_level_at_valence_band_top_eV": {"+1": 2.28, "−1": 3.98}}, "rev-vdW-DF2": {"program": "VASP, shifted towards our DFT code", "charge": -1, "energy_eV": 1.0}, "agreement": {"on_the_sign": "they agree", "spread_eV": 0.11, "spread_as_percent_of_the_mean_size": 10}}, "explaining_quantities": {"about": "These are for the first supercell, and the charges that came out stable, except those whose energy is only an estimate. Each functional relaxes from the last one's structure, and stops once it's predicted to gain under 8 meV more (16 in r²SCAN, after its first step), so distances may be a few hundredths of an Å off its own minimum, or still the last one's. One k-point can split bonds that should be equal, by as much as 6% for a soft centre in a narrow gap, and so a splitting of that size doesn't show a real distortion. A guest's move off its site may be false too. Orbitals are Kohn–Sham ones at the supercell's one k-point, which misses the band edges, and count from that functional's own valence-band top with no correction for the cell's charge, so they aren't transition levels. The nearest atoms needn't all be bonded.", "host_band_edges_on_r²SCAN's_structure_with_the_mean_potentials_aligned": {"r²SCAN": {"valence_band_top_eV": 0.0, "conduction_band_bottom_eV": 4.57}, "HSE06": {"valence_band_top_eV": -0.73, "conduction_band_bottom_eV": 4.98}}, "host_static_permittivity_in_r²SCAN_principal_values": [20.5, 24.6, 25.8], "r²SCAN": {"moments_and_shares": "within VASP's atomic spheres", "nearest_atoms_of_the_replaced_atom_Å": {"O": [2.03, 2.11, 2.13, 2.13, 2.14, 2.23, 2.25]}, "by_charge": {"+1": {"no_atom_moved_in_this_functional": true, "nearest_atoms_Å": {"O": [2.15, 2.16, 2.27, 2.27, 2.32, 2.33, 3.04]}, "guest_off_its_site_Å": 0.12, "largest_move_of_a_host_atom_Å": 0.85, "the_cell's_moment_μB": 0, "highest_filled_orbital": {"eV": -0.07, "percent_on_the_guest": 0}, "lowest_empty_orbital": {"eV": 3.09, "percent_on_the_guest": 4}}, "0": {"nearest_atoms_Å": {"O": [2.24, 2.28, 2.29, 2.32, 2.36, 2.39]}, "guest_off_its_site_Å": 0.07, "largest_move_of_a_host_atom_Å": 0.25, "percent_of_the_trapped_carrier_on_the_guest": 2}, "-1": {"no_atom_moved_in_this_functional": true, "nearest_atoms_Å": {"O": [2.23, 2.28, 2.31, 2.31, 2.36, 2.36]}, "guest_off_its_site_Å": 0.06, "largest_move_of_a_host_atom_Å": 0.19, "the_cell's_moment_μB": 0, "highest_filled_orbital": {"eV": -0.07, "percent_on_the_guest": 0}, "lowest_empty_orbital": {"eV": 4.62, "percent_on_the_guest": 0}}}}, "HSE06": {"moments_and_shares": "Hirshfeld's and Voronoi's, in our DFT code", "nearest_atoms_of_the_replaced_atom_Å": {"O": [2.04, 2.12, 2.14, 2.14, 2.14, 2.23, 2.26]}, "by_charge": {"+1": {"nearest_atoms_Å": {"O": [2.27, 2.29, 2.33, 2.35, 3.04]}, "guest_off_its_site_Å": 0.11, "largest_move_of_a_host_atom_Å": 0.87, "the_cell's_moment_μB": 0, "highest_filled_orbital": {"eV": -0.08, "percent_on_the_guest": 0}, "lowest_empty_orbital": {"eV": 5.03, "percent_on_the_guest": 4}}, "-1": {"nearest_atoms_Å": {"O": [2.18, 2.25, 2.31, 2.31, 2.32, 2.37, 2.37]}, "guest_off_its_site_Å": 0.07, "largest_move_of_a_host_atom_Å": 0.19, "the_cell's_moment_μB": 0, "highest_filled_orbital": {"eV": -0.09, "percent_on_the_guest": 0}, "lowest_empty_orbital": {"eV": 5.8, "percent_on_the_guest": 0}}}}, "DD-RSH-CAM": {"moments_and_shares": "Hirshfeld's and Voronoi's, in our DFT code", "nearest_atoms_of_the_replaced_atom_Å": {"O": [2.04, 2.11, 2.12, 2.12, 2.15, 2.24, 2.3]}, "by_charge": {"+1": {"nearest_atoms_Å": {"O": [2.16, 2.27, 2.29, 2.34, 2.35, 2.97]}, "guest_off_its_site_Å": 0.13, "largest_move_of_a_host_atom_Å": 0.92, "the_cell's_moment_μB": 0, "highest_filled_orbital": {"eV": -0.07, "percent_on_the_guest": 0}, "lowest_empty_orbital": {"eV": 6.29, "percent_on_the_guest": 4}}, "-1": {"nearest_atoms_Å": {"O": [2.19, 2.25, 2.3, 2.32, 2.33, 2.39, 2.4]}, "guest_off_its_site_Å": 0.07, "largest_move_of_a_host_atom_Å": 0.2, "the_cell's_moment_μB": 0, "highest_filled_orbital": {"eV": -0.09, "percent_on_the_guest": 0}, "lowest_empty_orbital": {"eV": 6.79, "percent_on_the_guest": 0}}}}}, "structure": {"host": {"relaxed_in": "r²SCAN", "relaxed_by": "our DFT code", "cell": {"a": 5.051, "b": 5.078, "c": 5.266, "beta": 90.03}, "sites": [["Hf", "2a", 0.2324, 0, 0.032], ["Zr", "2a", 0.234, 0.501, 0.4687], ["O", "2a", 0.0368, 0.2497, 0.7328], ["O", "2a", 0.0386, 0.7501, 0.7708], ["O", "2a", 0.428, 0.1385, 0.3663], ["O", "2a", 0.4337, 0.6431, 0.1328]], "starting_structure": "an ordered model of a disordered alloy, made by putting other elements into a structure from the Materials Project or the Crystallography Open Database and relaxing it with the learned potential PET-OMat"}, "defect_in_r²SCAN": {"supercell_vectors_Å": [[-0.005, 0.0, 10.532], [10.099, 0.0, 5.265], [-0.002, 10.155, 5.266]], "the_16_nearest_atoms_from_the_guest_by_charge_Å": {"+1": [["O", -1.08, -1.28, -1.36], ["O", 1.8, 0.87, -0.82], ["O", 1.14, -1.81, 0.76], ["O", -1.31, 1.38, 1.25], ["O", -1.06, 1.36, -1.56], ["O", -1.39, -1.28, 1.38], ["O", 1.11, 0.86, 2.69], ["O", 1.65, -1.7, -1.93], ["Hf", -2.36, -2.51, -0.21], ["Hf", -2.33, 2.57, -0.23], ["Zr", 0.03, -2.5, 2.42], ["O", 1.02, 3.25, 0.69], ["Zr", -2.41, 0.05, -2.54], ["O", -3.36, 0.77, -0.74], ["Zr", -2.33, 0.06, 2.73], ["Zr", -0.07, 2.73, 2.49]], "0": [["O", 1.82, 0.8, -0.87], ["O", -1.08, -1.38, -1.39], ["O", 1.04, 0.78, 1.88], ["O", -1.48, 1.3, 1.17], ["O", -1.1, 1.29, -1.59], ["O", -1.41, -1.37, 1.32], ["O", 1.13, -1.96, 0.76], ["O", 1.63, -1.8, -1.91], ["Hf", -2.36, 2.5, -0.28], ["Zr", -0.02, 2.53, 2.37], ["O", 1.02, 3.27, 0.59], ["Hf", -2.39, -2.59, -0.3], ["Zr", -2.39, -0.03, -2.6], ["Zr", -0.11, -2.62, 2.41], ["O", -3.4, 0.7, -0.81], ["Zr", -2.37, -0.02, 2.68]], "-1": [["O", 1.8, 0.83, -0.87], ["O", -1.1, -1.33, -1.41], ["O", 1.01, 0.79, 1.89], ["O", 1.02, -1.97, 0.64], ["O", -1.48, 1.34, 1.16], ["O", -1.1, 1.33, -1.6], ["O", -1.44, -1.32, 1.32], ["O", 1.65, -1.77, -2.0], ["Zr", -0.03, -2.54, 2.35], ["Zr", -0.02, 2.57, 2.35], ["Hf", -2.37, 2.55, -0.29], ["O", 1.01, 3.3, 0.58], ["Hf", -2.39, -2.54, -0.29], ["Zr", -2.4, 0.01, -2.61], ["Zr", -2.37, 0.03, 2.67], ["O", -3.41, 0.74, -0.81]]}}}, "notes": {"on all the methods": ["Charges from +1 to −1 were calculated, in a supercell of 96 atoms whose images lie 10.5 Å apart. There, at one mean-value k-point, away from Γ, VASP relaxed 61 defect structures with PBEsol, and then, with r²SCAN, the best at each charge that the defect held. A relaxation stops, often at its first step in the second functional, once it is predicted to gain under 4 meV more in the first or 8 meV in the second (16 after its first step), and that gain is counted. One that runs out of steps may have up to 50 meV left. The size correction (after Kumagai and Oba) uses a static permittivity of 20 to 26 by axis. Of the structures in PBEsol, 16 began from random distortions, at charges of +1 and −1, and nine of these came to no usable end. Where PBEsol left other forms near the best there, the lowest few were relaxed in r²SCAN too. Next, one in PBEsol began from the best structure of a nearby charge. Last, at +1, 16 in PBEsol began with two of the host's O atoms joined. That stage, with its finds carried to nearby charges, lowered the first supercell's own state by 0.11 eV at +1.", "The 4f electrons of Gd are held in the core, so any band edge, level or trapping that they would bring is left out.", "The search didn't go past a charge of +1, at which two O are bonded to each other. Such a state can often take a further hole, so a higher charge may be stable.", "This Gd has no valence electron left to give once the defect's charge is −1, so at +1 the further holes are on the host's atoms.", "Only the nearest neighbours are listed, so longer bonds may be left out.", "Every value leaves out spin–orbit coupling, which in r²SCAN narrows the host's gap by 0.03 eV (1%).", "The host was relaxed with its symmetry kept. On a coarser k-mesh that both codes took, VASP's gap with the supercell's PAW files differs from our DFT code's in HSE06 by −0.027 eV (−0.5%), and in DD-RSH-CAM by −0.045 eV (−0.7%). The conduction-band bottom is set by our DFT code's gap, so depths below it from VASP's cells would change by as much against VASP's own.", "DD-RSH-CAM's share of exact exchange comes from the electronic permittivity in r²SCAN, and wasn't made self-consistent. Fitted to the screening in the random-phase approximation on r²SCAN's bands, its inverse range is 1.51 Å⁻¹.", "The search can still miss a lower structure. In 91 settled defects of a random sample, twelve further random starting structures at each charge that they held lowered the least energy at some Fermi level by over 0.1 eV in 11, in r²SCAN's first supercell. The median of those falls was 0.4 eV (17% of the gap), and the largest 1.9 eV. Counting unstable charges too, 27 of 424 states fell by over 0.1 eV. This record's values include no such further random structures.", "At a charge of +1, the stage with random starts replaced the search's earlier state, for a gain of under 0.5 eV. That earlier state didn't go on to any larger supercell or hybrid, where it could be the lower. ", "To scale any error here, 0.1 eV is 1.8% of this crystal's gap in HSE06. The tests and other runs of ours that the methods' notes cite mostly used earlier builds of the programs."], "on r²SCAN": ["Aligned by the mean electrostatic potential, HSE06's valence-band top lies 0.73 eV below r²SCAN's, and its conduction-band bottom 0.41 eV above r²SCAN's, whose gap is 4.57 eV with the supercell's settings. Unless it is said below, a deep level stays put while those edges move, so its depth changes by that edge's shift.", "With r²SCAN, VASP also relaxed the states that are stable or nearly so in a larger supercell, of 192 atoms whose images lie 14.3 Å apart, and corrected them likewise. That changed their energies by −0.05 eV at +1, −0.01 eV at 0 with the hole trapped and −0.02 eV at −1. The results include those changes, while the structures and the relaxation that follows a capture are the first cell's. Any other charge takes the change of the nearest one that was repeated without a trapped carrier. Counting from the valence-band top, the first cell alone gave (+1/0) unsettled at 0.57 eV; (0/−1) at 0.78 eV.", "At the level (0/−1) the hole is localised on a single O (one with 1 Gd, 1 Hf and 1 Zr neighbours). Its energy is taken from the orbital that it empties, in the distorted cell with that orbital filled, since r²SCAN would spread it out, and moves with the valence-band top from r²SCAN to HSE06.", "At a charge of +1, it has 6 O at 2.15 to 2.33 Å, where Hf had 7 O at 2.03 to 2.25 Å (of which 1 O is now 3.04 Å away), and one O atom has moved 0.9 Å away from the defect's site, and two O have formed a bond of 1.52 Å. At a charge of 0 the defect has the localised hole. 56% of its orbital is on one O, with 22% on another O nearby. The first O's bond to Hf, of 1.99 Å, lengthens by 0.10 Å, its bond to Zr, of 2.09 Å, lengthens by 0.09 Å, and its bond to Gd, of 2.31 Å, lengthens by 0.08 Å.", "These energies put the crystal 19 meV per atom above its competing phases of other formulas, which is within the functional's error, so it is taken as level with them, which narrows the chemical potentials' range or fixes them.", "At a charge of 0 the defect can capture an electron from the conduction-band bottom, which frees 4.93 eV. The atoms then move, by 2.5 amu^½ Å in mass-weighted distance, and give 1.08 eV to phonons, so the emission peaks at 3.85 eV. Of that relaxation, 0.29 eV is the correction for the cell's size, mostly for the ions' polarisation beyond it. The motion and its forces are only those within the cell. By the forces that set off that motion, the phonons' mean energy is 54 meV, and so the Huang–Rhys factor is 20. That makes the band 0.57 eV wide at half its height in the cold, and 0.64 eV at 300 K. The two states' parabolas cross 3.4 eV up, which is the classical barrier to capture without light. Any error in HSE06's gap passes into these energies. Stiff modes rule the phonons' mean energy, so the Huang–Rhys factor is a lower bound. This isn't the light of a transition within Gd's own d or f shells, which wasn't calculated. The electron is taken from its band's edge, though by this method it first traps itself in this crystal, by 0.38 eV, which would lower the zero-phonon line by as much. In our tests of an earlier version of this method in GaN, emission peaks were 0.15 to 0.9 eV too low, or 4 to 26% of its gap.", "By this method a hole also traps itself in the perfect crystal, by 0.58 eV, so no more than the rest of its depth binds it to the defect.", "O₂ is taken as no richer than at 1000 K and 1 bar, and all else is at 0 K. With the Fermi level less than 2.91 eV below the conduction-band bottom its energy is below zero, so it would form until it had pushed the Fermi level back.", "By this method, the last hole at a charge of +1 is bound hardly more deeply, if at all, than one that traps itself in the perfect crystal, which gains 0.58 eV with its self-interaction avoided. So it may belong or pass to the host, and that charge may not be stable. The charge 0 is stable by only 0.09 eV, which is within this method's error, so it may not be stable at all. HSE06 often makes so wide a gap too narrow, by a few tenths of an eV or, in the widest, by over 2 eV, so levels may lie further from one edge or both than is given, and one just inside the true gap may be missed. The edges' error also passes into the formation energies of charged states, and of those with a shallow or localised carrier.", "The chemical potentials rest on energies at 0 K in r²SCAN, by our DFT code, of the elements, the host and any competing phases, each relaxed within its symmetry and searched for lower magnetic states in small cells. Those phases were picked from lists of known and predicted crystals by earlier calculations and learned potentials' estimates, so one may have been missed. Unmeasured cells that seem to be only the host with a little of the guest weren't counted.", "The potentials depend on a compound of which our lists have no measured structure. If it isn't really so stable, the defect would usually cost less.", "In our DFT code's runs too the 4f electrons of Gd were held in the core, which can put a potential that is counted from the metal some tenths of an eV off.", "Between the charges +1 and −1 this Gd's Bader charge changes by only 0.01 e, so the carriers that make that difference probably lie mostly on the host's atoms."], "on HSE06": ["Our DFT code then relaxed the perfect cell and three of the defect's structures in HSE06, on the same lattice. The perfect cell's atoms moved by up to 0.02 Å, which gained 0.13 eV, and the defect's structures were given the same moves beforehand. The valence-band top and the gap of 5.74 eV are HSE06's by our DFT code for the crystal's own cell, whose atoms were relaxed likewise, but on a k-mesh and with its symmetry kept. That widened the gap by 0.03 eV.", "At each structure's end our DFT code searched for a lower electronic state, with the net spin free. The atoms were held in that search, so it can miss a state that is lower only once they have moved. For the states that count it found none more than 0.03 eV lower.", "With r²SCAN, VASP also relaxed the states that are stable or nearly so in a larger supercell, of 192 atoms whose images lie 14.3 Å apart, and corrected them likewise. That changed their energies by −0.05 eV at +1, −0.01 eV at 0 and −0.02 eV at −1. HSE06 wasn't run in that cell, and its energies at those charges are given the same changes. Any other charge takes the change of the nearest one that was repeated without a trapped carrier. Where its own hole is spread and not trapped, that state takes the change of the one without it.", "As the Fermi level rises through the gap, the defect's charge goes from +1 to −1. (+1/−1) lies 0.85 eV above the valence-band top and 4.89 eV below the conduction-band bottom. It takes more than one electron at once (negative U), and there the charge 0 lies 0.25 eV higher.", "Counting from the valence-band top, the study from r²SCAN's energies, in HSE06's gap of 5.71 eV on r²SCAN's structure, has (+1/0) at 0.60 eV; (0/−1) at 0.78 eV. That study's energy at a charge of 0 isn't plain r²SCAN's, whose self-interaction tends to spread a carrier. The trapped hole's energy is taken from its orbital, as calculated in the same structure without that carrier.", "At a charge of −1, it has 7 O at 2.18 to 2.37 Å, where Hf had 7 O at 2.04 to 2.26 Å.", "The defect's own relaxation in HSE06 gained 0.04 eV at +1, 0.01 eV at 0 and 0.01 eV at −1. With self-interaction taken out, the study in r²SCAN traps a hole 0.78 eV from the valence-band top, at a charge of 0. Methods can differ by half an eV or more on such a carrier, even on one structure.", "The following capture's numbers are only for information, and aren't settled, since one of its two states isn't counted as stable. At a charge of 0 the defect can capture an electron from the conduction-band bottom, which frees 5.14 eV. The atoms then move, by 2.8 amu^½ Å in mass-weighted distance, and give 1.30 eV to phonons, so the emission peaks at 3.84 eV. Of that relaxation, 0.30 eV is the correction for the cell's size, mostly for the ions' polarisation beyond it. The motion and its forces are only those within the cell. By the forces that set off that motion, the phonons' mean energy is 54 meV, and so the Huang–Rhys factor is 24. That makes the band 0.63 eV wide at half its height in the cold, and 0.71 eV at 300 K. The two states' parabolas cross 2.8 eV up, which is the classical barrier to capture without light. Any error in HSE06's gap passes into these energies. This capture is at the level (0/−1), 0.59 eV above the valence-band top and 5.14 eV below the conduction-band bottom. That isn't among the levels above, since the state at a charge of 0 misses being stable by 0.25 eV where it comes nearest.", "HSE06 often makes so wide a gap too narrow, by a few tenths of an eV or, in the widest, by over 2 eV, so levels may lie further from one edge or both than is given, and one just inside the true gap may be missed."], "on DD-RSH-CAM": ["Our DFT code then relaxed the perfect cell and three of the defect's structures in DD-RSH-CAM, on the same lattice. The perfect cell's atoms moved by up to 0.06 Å, which gained 0.25 eV, and the defect's structures were given the same moves beforehand. The valence-band top and the gap of 6.72 eV are DD-RSH-CAM's by our DFT code for the crystal's own cell, whose atoms were relaxed likewise, but on a k-mesh and with its symmetry kept. That widened the gap by 0.06 eV. DD-RSH-CAM's share of exact exchange falls from 100% at short range to 20% at long range, which is the inverse of the crystal's electronic permittivity, and is half way between at 0.3 Å. Where a band edge is made of d levels whose shell isn't full, DD-RSH-CAM's gap can be far too wide: by 1 to 3 eV in the monoxides from MnO to NiO (Liu et al., 2020, J. Phys.: Condens. Matter 32, 015502). In our tests it is 0.7 eV too wide in TiO₂, whose shell is empty, and in LiCoO₂, whose cobalt has no moment, it is 6.5 eV where HSE06 gives 4.2.", "At each structure's end our DFT code searched for a lower electronic state, with the net spin free. The atoms were held in that search, so it can miss a state that is lower only once they have moved. For the states that count it found none more than 0.03 eV lower.", "With r²SCAN, VASP also relaxed the states that are stable or nearly so in a larger supercell, of 192 atoms whose images lie 14.3 Å apart, and corrected them likewise. That changed their energies by −0.05 eV at +1, −0.01 eV at 0 and −0.02 eV at −1. DD-RSH-CAM wasn't run in that cell, and its energies at those charges are given the same changes. Any other charge takes the change of the nearest one that was repeated without a trapped carrier. Where its own hole is spread and not trapped, that state takes the change of the one without it.", "As the Fermi level rises through the gap, the defect's charge goes from +1 to −1. (+1/−1) lies 1.53 eV above the valence-band top and 5.19 eV below the conduction-band bottom. It takes more than one electron at once (negative U), and there the charge 0 lies 0.16 eV higher.", "Counting from the valence-band top, the study from r²SCAN's energies, in HSE06's gap of 5.7 eV, has (+1/0) at 0.60 eV; (0/−1) at 0.78 eV. That puts (+1/0) 5.10 eV and (0/−1) 4.93 eV below HSE06's conduction-band bottom. That study's energy at a charge of 0 isn't plain r²SCAN's, whose self-interaction tends to spread a carrier. The trapped hole's energy is taken from its orbital, as calculated in the same structure without that carrier.", "At a charge of −1, it has 7 O at 2.19 to 2.40 Å, where Hf had 7 O at 2.04 to 2.30 Å. At a charge of +1, it has 6 O at 2.16 to 2.35 Å, where Hf had 7 O at 2.04 to 2.30 Å (of which 1 O is now 3.14 Å away), and one O atom has moved 0.9 Å away from the defect's site, and two O have formed a bond of 1.45 Å.", "The defect's own relaxation in DD-RSH-CAM gained 0.08 eV at +1, 0.05 eV at 0 and 0.02 eV at −1. With self-interaction taken out, the study in r²SCAN traps a hole 0.78 eV from the valence-band top, at a charge of 0. Methods can differ by half an eV or more on such a carrier, even on one structure.", "The following capture's numbers are only for information, and aren't settled, since one of its two states isn't counted as stable. At a charge of 0 the defect can capture an electron from the conduction-band bottom, which frees 5.35 eV. The atoms then move, by 3.1 amu^½ Å in mass-weighted distance, and give 1.41 eV to phonons, so the emission peaks at 3.94 eV. Of that relaxation, 0.31 eV is the correction for the cell's size, mostly for the ions' polarisation beyond it. The motion and its forces are only those within the cell. By the forces that set off that motion, the phonons' mean energy is 54 meV, and so the Huang–Rhys factor is 26. That makes the band 0.65 eV wide at half its height in the cold, and 0.74 eV at 300 K. The two states' parabolas cross 2.7 eV up, which is the classical barrier to capture without light. Any error in DD-RSH-CAM's gap passes into these energies. This capture is at the level (0/−1), 1.37 eV above the valence-band top and 5.35 eV below the conduction-band bottom. That isn't among the levels above, since the state at a charge of 0 misses being stable by 0.16 eV where it comes nearest."]}, "run_times": ["HSE06 single point, with a search for lower states, in our DFT code, 2 runs (96 atoms): 774 to 882 s each on 8 vCPUs (AMD EPYC, Intel Xeon).", "HSE06 relaxation, with a search for lower states, in our DFT code, 4 runs (96 atoms): 505 to 2,481 s each on 8 vCPUs (AMD EPYC, Intel Xeon).", "HSE06 band edges of the host in our DFT code (12 atoms): 17 s on 16 vCPUs (AMD EPYC).", "HSE06 relaxation of the host's own cell in our DFT code (12 atoms): 60 s on 8 vCPUs (Intel Xeon).", "HSE06 band edges of the host in our DFT code (12 atoms): 54 s on 8 vCPUs (Intel Xeon).", "DD-RSH-CAM single point, with a search for lower states, in our DFT code, 2 runs (96 atoms): 1,252 to 1,253 s each on 8 vCPUs (AMD EPYC, Intel Xeon).", "DD-RSH-CAM relaxation, with a search for lower states, in our DFT code, 4 runs (96 atoms): 1,147 to 9,986 s each on 8 vCPUs (AMD EPYC, Intel Xeon).", "DD-RSH-CAM band edges of the host in our DFT code (12 atoms): 31 s on 16 vCPUs (AMD EPYC).", "DD-RSH-CAM relaxation of the host's own cell in our DFT code (12 atoms): 119 s on 8 vCPUs (AMD EPYC).", "DD-RSH-CAM band edges of the host in our DFT code (12 atoms): 67 s on 8 vCPUs (AMD EPYC).", "HSE06 single point of a reference in our DFT code, 2 runs (2 atoms): 27 to 61 s each on 8 vCPUs (AMD EPYC).", "r²SCAN single point, with a search for lower states, in our DFT code, 4 runs (96 atoms): 56 to 537 s each on 8 vCPUs (AMD EPYC, Intel Xeon).", "r²SCAN single point of a reference in our DFT code, 2 runs (2 atoms): 6 to 7 s each on 8 vCPUs (AMD EPYC)."]}